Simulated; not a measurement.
{"formula": "Bi3Zn2Ta3O14", "space_group": "R-3m", "property": "Bader charges", "method": {"name": "r²SCAN, with Bader's analysis of the density", "program": "our DFT code", "known_error": "In our tests on over 100 crystals, our DFT code's and VASP's mean charges of an element differed by 0.01 e in the median, and by about 0.3 e at most, in perchlorates, where our DFT code's match a calculation with all the electrons."}, "notes": ["Sites are numbered by element in the order of the structure's list, and are given only where an element's atoms differ by 0.05 e or more.", "A Bader charge is not an oxidation state: in a salt it's usually smaller, and in an alloy it also counts how the atoms share the space.", "Our own script averages the atoms' charges, and gives any maximum of the density on a bond between two like atoms of a non-metal or metalloid to those atoms.", "The values leave out spin–orbit coupling.", "The remaining notes are on the crystal's structure and ground state.", "With spin–orbit coupling a gap in r²SCAN is usually too narrow, so it needn't be nearer the real one than the gap without."], "values": {"mean_charges_e": {"Bi": 2.03, "Zn": 1.38, "Ta": 3.05, "O": -1.29}, "charges_of_unlike_sites_e": {"Zn1": 1.35, "Zn2": 1.41}, "mean_basin_volumes_Å3": {"Bi": 17.2, "Zn": 10.2, "Ta": 8.9, "O": 13.1}}, "structure": {"cell": {"a": 7.488, "c": 17.458}, "sites": [["Bi", "9d", 0.5, 0, 0.5], ["Zn", "3a", 0, 0, 0], ["Zn", "3b", 0, 0, 0.5], ["Ta", "9e", 0.5, 0, 0], ["O", "6c", 0, 0, 0.1066], ["O", "18h", 0.1275, 0.8725, 0.6837], ["O", "18h", 0.1476, 0.8524, 0.4451]], "relaxed_in": "r²SCAN", "starting_structure": "a calculated one from the Materials Project"}, "ground_state": {"method": "r²SCAN", "program": "our DFT code", "energy_above_hull_meV_per_atom": 64, "magnetic_order": "none"}, "notes_on_the_results": {"notes": ["The remaining notes are on the crystal's structure and ground state.", "Without spin–orbit coupling, a wide gap in r²SCAN of an oxide of Bi is typically within about 10% of the measured edge of absorption."]}, "run_times": {"this_property": ["Our DFT code, r²SCAN single point with Bader charges (22 atoms, 5×5×5 k-mesh): 31 s on 4 vCPUs (AMD EPYC)."]}}